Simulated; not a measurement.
{"formula": "SrGaO2Cl", "space_group": "C2/m", "property": "electric field gradients and quadrupole couplings", "method": {"name": "r²SCAN", "program": "dft", "known_error": "In our tests on 74 crystals, 83 quadrupole couplings of various elements lay typically 10% from the measured ones, and within 25% four times in five, though small ones can be far off."}, "notes": ["The gradients are for atoms at rest. Vzz is the tensor's principal value of largest size. A coupling is the size of eQVzz/h, for the isotope's tabulated quadrupole moment Q (Stone, IAEA, INDC(NDS)-0833, 2021). A site's number counts its element's sites in the structure's order.", "The remaining notes are on the crystal's structure and ground state.", "The gap in r²SCAN is typically 20 to 30% too narrow, by our tests."], "caution": "Some of these results are doubtful; see the notes after them.", "values": {"sites": {"Sr": {"Vzz_1e21_V_per_m2": 4.04, "asymmetry": 0.4, "isotope": "87Sr", "quadrupole_coupling_size_MHz": 29.8, "highest_NQR_line_MHz": 4.9}, "Ga": {"Vzz_1e21_V_per_m2": -8.82, "asymmetry": 0.03, "isotope": "69Ga", "quadrupole_coupling_size_MHz": 36.5, "highest_NQR_line_MHz": 18.2}, "O1": {"Vzz_1e21_V_per_m2": -5.27, "asymmetry": 0.2, "isotope": "17O", "quadrupole_coupling_size_MHz": 3.26, "highest_NQR_line_MHz": 0.971}, "O2": {"Vzz_1e21_V_per_m2": -6.52, "asymmetry": 0.8, "isotope": "17O", "quadrupole_coupling_size_MHz": 4.04, "highest_NQR_line_MHz": 1.1}, "Cl": {"Vzz_1e21_V_per_m2": 1.14, "asymmetry": 0.85, "Vzz_axis": "at 23° to its shortest bond (to Sr)", "isotope": "35Cl", "quadrupole_coupling_size_MHz": 2.26, "highest_NQR_line_MHz": 1.26}}}, "structure": {"cell": {"a": 9.898, "b": 3.945, "c": 9.346, "beta": 102.5}, "sites": [["Sr", "4i", 0.1047, 0, 0.2875], ["Ga", "4i", 0.361, 0, 0.9983], ["O", "4i", 0.1859, 0, 0.0456], ["O", "4i", 0.4771, 0, 0.8541], ["Cl", "4i", 0.165, 0, 0.6223]], "relaxed_in": "r²SCAN", "starting_structure": "a calculated one from the Open Quantum Materials Database"}, "ground_state": {"method": "r²SCAN", "program": "dft", "energy_above_hull_meV_per_atom": 24, "magnetic_order": "none"}, "notes_on_the_results": {"notes": ["By Löwdin's projections, Cl's p orbital along the axis of Vzz holds 1.81 electrons, and the two across it 1.84 each on average. These counts move charge from anions to cations, so they compare only between sites with like neighbours, and to about 0.03 electron. In our tests an imbalance of under 0.2 electron followed the gradient poorly.", "Where the asymmetry is near 1, Vzz's sign and axis say little."]}, "run_times": {"this_property": ["r²SCAN single point with electric field gradients (10 atoms, 225 k-points): 21 s on 4 vCPUs (Intel Xeon).", "r²SCAN single point (10 atoms, 225 k-points): 29 s on 4 vCPUs (Intel Xeon).", "Together these used 3.3 vCPU-minutes."]}}